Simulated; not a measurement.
{"formula": "LiYMo3O8", "space_group": "P3m1", "property": "infrared spectrum", "method": {"name": "r²SCAN+U (U = 2.7 eV on Mo), from the harmonic vibrations at Γ and the Born charges, with those charges from Berry phases, and with the electronic permittivity in HSE06", "program": "our DFT code", "known_error": "In our tests of r²SCAN on 200 measured infrared and Raman lines of 41 crystals, half of the frequencies were within 1.6% and nine in ten within 7%, soft ones worst, but no intensity was compared with a measurement; none of those tests was on a magnet."}, "notes": ["In our tests HSE06's electronic permittivity was 5% below the measured one in MnO, and 7 to 25% below PBEsol+U's in four oxides.", "By symmetry, the optical modes are 9A1 + 12E, seen in both Raman and infrared spectra; and 3A2, seen in neither.", "Only a few kinds of bond are examined in naming a mode's motion, so it may also stretch others.", "The magnetic order has less symmetry than the atoms, and the modes are averaged over its domains, so any splitting that it causes is left out.", "The lines are at their harmonic, transverse frequencies. Stability away from Γ wasn't calculated. Intensities are areas, averaged over directions and for a mole of the formula as it's written. A relative one has the largest as 100, and is null where symmetry forbids the line. Brackets give the direction of the field that is absorbed. Only the main shares of the kinetic energy are given.", "The remaining notes are on the crystal's structure and ground state.", "In r²SCAN+U, our DFT code puts Mo₂O₃, of which our lists have no measured sample, 0.2 eV per Mo below a mixture of Mo and MoO₂, with the metal at its fitted energy. VASP, whose U acts on other orbitals, puts it 0.1 eV above. So the energy of a reaction in which trivalent Mo changes its valence is unsure by a few tenths of an eV per Mo, which can bear on the energy above the hull.", "The gap in r²SCAN+U may be too narrow, but a U on Mo or W can also open a gap in a crystal that is really a metal.", "r²SCAN+U can choose the wrong magnetic order, or give one to a crystal that really has none."], "caution": "Some of these results are doubtful; see the notes after them.", "values": {"infrared_active_lines": 21, "strongest_line_cm-1": 406, "its_intensity_km_per_mol": 2447, "total_intensity_km_per_mol": 12661, "highest_polar_longitudinal_frequency_cm-1": 821, "lines": [{"frequency_cm-1": 103, "symmetry": "A2", "relative_intensity": null, "raman_active": false, "kinetic_energy": "Mo 95%"}, {"frequency_cm-1": 125, "symmetry": "E (⊥ c)", "relative_intensity": 0, "raman_active": true, "kinetic_energy": "Y 52%, Mo 43%"}, {"frequency_cm-1": 163, "symmetry": "E (⊥ c)", "relative_intensity": 33, "raman_active": true, "kinetic_energy": "Mo 79%"}, {"frequency_cm-1": 165, "symmetry": "A1 (∥ c)", "relative_intensity": 18, "raman_active": true, "kinetic_energy": "Y 77%"}, {"frequency_cm-1": 217, "symmetry": "E (⊥ c)", "relative_intensity": 59, "raman_active": true, "kinetic_energy": "O 69%, Mo 24%"}, {"frequency_cm-1": 244, "symmetry": "E (⊥ c)", "relative_intensity": 6, "raman_active": true, "kinetic_energy": "O 50%, Mo 36%"}, {"frequency_cm-1": 264, "symmetry": "A1 (∥ c)", "relative_intensity": 2, "raman_active": true, "kinetic_energy": "Mo 52%, O 47%"}, {"frequency_cm-1": 289, "symmetry": "E (⊥ c)", "relative_intensity": 40, "raman_active": true, "kinetic_energy": "O 60%, Mo 18%"}, {"frequency_cm-1": 333, "symmetry": "A1 (∥ c)", "relative_intensity": 1, "raman_active": true, "kinetic_energy": "O 64%, Mo 32%"}, {"frequency_cm-1": 368, "symmetry": "A2", "relative_intensity": null, "raman_active": false, "kinetic_energy": "O 97%"}, {"frequency_cm-1": 406, "symmetry": "E (⊥ c)", "relative_intensity": 100, "raman_active": true, "kinetic_energy": "O 84%"}, {"frequency_cm-1": 424, "symmetry": "A2", "relative_intensity": null, "raman_active": false, "kinetic_energy": "O 98%"}, {"frequency_cm-1": 432, "symmetry": "A1 (∥ c)", "relative_intensity": 1, "raman_active": true, "kinetic_energy": "O 83%"}, {"frequency_cm-1": 439, "symmetry": "E (⊥ c)", "relative_intensity": 15, "raman_active": true, "kinetic_energy": "O 72%, Li 24%"}, {"frequency_cm-1": 454, "symmetry": "E (⊥ c)", "relative_intensity": 92, "raman_active": true, "kinetic_energy": "O 78%, Mo 17%"}, {"frequency_cm-1": 486, "symmetry": "E (⊥ c)", "relative_intensity": 3, "raman_active": true, "kinetic_energy": "O 99%"}, {"frequency_cm-1": 504, "symmetry": "A1 (∥ c)", "relative_intensity": 9, "raman_active": true, "kinetic_energy": "O 89%"}, {"frequency_cm-1": 504, "symmetry": "E (⊥ c)", "relative_intensity": 10, "raman_active": true, "kinetic_energy": "O 67%, Li 31%"}, {"frequency_cm-1": 510, "symmetry": "A1 (∥ c)", "relative_intensity": 42, "raman_active": true, "kinetic_energy": "O 86%"}, {"frequency_cm-1": 552, "symmetry": "E (⊥ c)", "relative_intensity": 50, "raman_active": true, "kinetic_energy": "O 84%, Mo 16%"}, {"frequency_cm-1": 578, "symmetry": "A1 (∥ c)", "relative_intensity": 18, "raman_active": true, "kinetic_energy": "O 69%, Mo 26%"}, {"frequency_cm-1": 609, "symmetry": "E (⊥ c)", "relative_intensity": 1, "raman_active": true, "kinetic_energy": "O 98%"}, {"frequency_cm-1": 659, "symmetry": "A1 (∥ c)", "relative_intensity": 2, "raman_active": true, "kinetic_energy": "O 97%"}, {"frequency_cm-1": 783, "symmetry": "A1 (∥ c)", "relative_intensity": 15, "raman_active": true, "kinetic_energy": "Li 72%, O 28%", "motion": "stretches Li–O"}]}, "structure": {"cell": {"a": 6.094, "c": 4.976}, "sites": [["Li", "1a", 0, 0, 0], ["Y", "1b", "1/3", "2/3", 0.0587], ["Mo", "3d", 0.829, 0.171, 0.563], ["O", "1a", 0, 0, 0.3525], ["O", "1c", "2/3", "1/3", 0.7939], ["O", "3d", 0.1529, 0.8471, 0.7958], ["O", "3d", 0.5035, 0.4965, 0.3552]], "relaxed_in": "r²SCAN+U (U = 2.7 eV on Mo)", "starting_structure": "a calculated one from the Materials Project"}, "ground_state": {"method": "r²SCAN+U", "program": "our DFT code", "energy_above_hull_meV_per_atom": 83, "magnetic_order": "antiferromagnetic", "kind_of_order_is_decided_in_this_method": false}, "notes_on_the_results": {"notes": ["The second strongest line, at 454 cm⁻¹, is 92% as strong as the strongest, so a small error could make them change places.", "The Born charges, as means over directions and each element's atoms, are 0.94 for Li, 4.58 for Y, 4.52 for Mo and −2.39 for O. A line's dipole needn't follow from the mean Born charges, since their principal values run from 0.75 to 1.33 for Li, from 2.19 to 6.33 for Mo and from −3.37 to −1.09 for O.", "The remaining notes are on the crystal's structure and ground state.", "Started from a learned potential's guess instead, DFT relaxes the crystal into another form, with space group P3m1 and 11.54 Å³ per atom, which is 3 meV per atom lower.", "In its magnetic order, a distortion strains the crystal by up to 0.9% and shifts atoms by up to 0.06 Å, which is averaged out in the structure that is given.", "A U works against bonds between atoms of Mo or W, and favours moments in their place. In this crystal, atoms of Mo or W have moments, and their polyhedra share edges or faces. Not all such neighbours really bond. But if these do, their moments, their couplings and the gap may be false, and a form with shorter bonds may be more stable. An oxide may also seem much more stable than it is: of 36 with such moments, the U lowered the energy above the hull in 28, and by over 100 meV per atom in 11."]}, "run_times": {"this_property": ["Our DFT code, r²SCAN+U finite-difference Γ-point phonons with their ground state (26 atoms, 80 k-points, spin-polarised): 30 min on 16 vCPUs (AMD EPYC).", "Our DFT code, r²SCAN+U single point with Berry-phase polarisation, 79 runs (26 atoms, 192 k-points, spin-polarised): 53 s to 3.8 min each on 16 vCPUs, summing to 2.1 h.", "Our DFT code, HSE06 single point (26 atoms, 24 k-points, spin-polarised): 8.7 min on 16 vCPUs (AMD EPYC).", "Our DFT code, HSE06 DFPT permittivity and Born charges with their ground state (26 atoms, 24 k-points, further k-points of its own for the field's response, spin-polarised): 14 min on 32 vCPUs (Intel Xeon).", "Together these used 51 vCPU-hours."]}}